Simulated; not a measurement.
{"formula": "TiCoOsAl", "space_group": "F-43m", "property": "effective masses", "method": {"name": "r²SCAN without spin–orbit coupling or phonons, as the bare bands' conductivity masses, averaged over each edge's carriers at 300 K", "program": "The DFT code and BoltzTraP2 26.3.1", "known_error": "We have no test on the edges of a gap that may lie between d levels, whose masses depend strongly on the functional."}, "notes": ["The distance to the next band is the least at one k-point, among the states within 0.1 eV of the edge.", "Spin–orbit coupling on its heavy atoms can change the masses markedly.", "Spin–orbit coupling splits a degenerate valence top, and in our tests on nine cubic crystals made the holes' density-of-states mass 1.8 times lighter.", "The remaining notes are on the crystal's structure and ground state.", "r²SCAN puts the magnetic metals Cr, Fe and Co too low in energy beside many of their compounds, so one that has been made can seem unstable, most of all where that element is among its competing phases.", "The ground state's two gaps alone don't show whether spin–orbit coupling has inverted the bands.", "In an intermetallic compound, boride, carbide or silicide of a transition metal, the gap in r²SCAN can be too wide as well as too narrow."], "caution": "Some of these results are doubtful; see the notes after them.", "values": {"electron_mass_mₑ": 1.2, "electron_density_of_states_mass_mₑ": 3.6, "effective_density_of_conduction_states_at_300_K_per_cm3": 1.7e+20, "conduction_bottom_at": "X", "distance_to_the_next_conduction_band_eV": 0.0, "hole_mass_mₑ": 0.28, "hole_density_of_states_mass_mₑ": 0.84, "effective_density_of_valence_states_at_300_K_per_cm3": 1.9e+19, "valence_top_at": "Γ", "distance_to_the_next_valence_band_eV": 0.0}, "structure": {"cell": {"a": 5.946}, "sites": [["Ti", "4a", 0, 0, 0], ["Co", "4c", 0.25, 0.25, 0.25], ["Os", "4d", 0.75, 0.75, 0.75], ["Al", "4b", 0.5, 0.5, 0.5]], "relaxed_in": "r²SCAN", "starting_structure": "a calculated one from the Open Quantum Materials Database"}, "ground_state": {"method": "r²SCAN", "program": "dft", "energy_above_hull_meV_per_atom": 19, "magnetic_order": "none"}, "notes_on_the_results": {"notes": ["Three bands meet at the valence top, to within 5 meV.", "HSE06 puts the conduction bottom at Γ, so the electrons' masses may differ from these.", "The gap of these bands, 0.22 eV, is well under HSE06's with spin–orbit coupling, 0.95, but HSE06 can overstate the gaps of such compounds, so either may be the nearer."]}, "run_times": {"this_property": ["r²SCAN single point with band energies, 7 runs (4 atoms, 432 k-points): from 5 s (bands at 1 k-point) to 15 s (bands at 320 k-points) on 4 vCPUs (Intel Xeon), summing to 63 s.", "BoltzTraP2, band interpolation and Boltzmann transport (4 atoms, 5 bands, 604 irreducible k-points): 34 s on 4 vCPUs (AMD EPYC).", "Together these used 6.5 vCPU-minutes."]}}